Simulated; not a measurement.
{"formula": "Cs2CeTb2Se6", "space_group": "C2/m", "property": "effective masses", "method": {"name": "r²SCAN+rVV10 without spin–orbit coupling or phonons, as the bare bands' conductivity masses, averaged over each edge's carriers at 300 K", "program": "Our DFT code and BoltzTraP2 26.3.1"}, "notes": ["A carrier's mass is the harmonic mean over directions.", "The distance to the next band is the least at one k-point, among the states within 0.1 eV of the edge.", "A density-of-states mass gives the effective density of states at 300 K, and can lie under the conductivity mass where a band isn't parabolic.", "Real 4f levels, which are left out, can lie within the gap, and then take the place of a band edge.", "Values are capped at 50 mₑ. A heavier mass is only rough, and the interpolation's noise can make it far too light.", "Coordinates of k are in the reciprocal axes of the conventional cell.", "The remaining notes are on the crystal's structure and ground state.", "Tb is calculated as trivalent, with its 4f electrons held in the core, so their moment and levels are left out. Its PAW file is pslibrary's, regenerated with an added f projector that was set by agreement with VASP.", "r²SCAN leaves the 4f electron of trivalent Ce at the Fermi level, which can make an insulator a metal. A partly filled 4f shell has several states in r²SCAN, and a calculation can end in one that is up to 0.1 eV per atom above the lowest.", "The gap in r²SCAN+rVV10 is typically 20 to 30% too narrow, by our tests."], "caution": "Some of these results are doubtful; see the notes after them.", "structure": {"cell": {"a": 7.226, "b": 12.527, "c": 8.812, "beta": 106.08}, "sites": [["Cs", "4g", 0, 0.1679, 0], ["Ce", "2c", 0, 0, 0.5], ["Tb", "4h", 0, 0.3333, 0.5], ["Se", "4i", 0.2696, 0, 0.3158], ["Se", "8j", 0.228, 0.1655, 0.6844]], "relaxed_in": "r²SCAN+rVV10", "starting_structure": "a calculated one from the Alexandria database"}, "values": {"electron_mass_mₑ": "over 50", "electron_masses_by_direction_mₑ": {"along a": "over 50", "along b": "over 50", "normal to the ab plane": "over 50"}, "electron_density_of_states_mass_mₑ": 32, "effective_density_of_conduction_states_at_300_K_per_cm3": 4.6e+21, "conduction_bottom_at": "zone-boundary point k = (0.5, 0.5, −0.5)", "distance_to_the_next_conduction_band_eV": 0.16, "hole_mass_mₑ": 1.4, "hole_masses_by_direction_mₑ": {"along a": 0.85, "along b": 1.0, "normal to the ab plane": 27}, "hole_density_of_states_mass_mₑ": 3.1, "effective_density_of_valence_states_at_300_K_per_cm3": 1.4e+20, "valence_top_at": "Γ", "distance_to_the_next_valence_band_eV": 0.0}, "ground_state": {"method": "r²SCAN+rVV10", "program": "our DFT code", "energy_above_hull_meV_per_atom": 23, "magnetic_order_without_the_4f_moments_of_Tb": "none"}, "notes_on_the_results": {"notes": ["The conduction band comes within 0.02 eV of its bottom at Γ too.", "Electrons, whose edge lies at the zone-boundary point k = (0.5, 0.5, −0.5): 2300 mₑ along a, 2600 along b and 61000 normal to the ab plane, with a harmonic mean of 3600. Their band comes within 0.02 eV of that edge at Γ, where the gap counts as direct. Their density-of-states mass, with all bands and valleys, is 32.4 mₑ. At the edge's own wavevector, the next band lies 0.17 eV higher. Among the states within 0.1 eV of the edge, that vertical distance falls to about 0.16 eV.", "HSE06 puts a band edge in another valley, so the masses may differ from these.", "The gap of these bands, 1.15 eV, is well under HSE06's, 2.08, so their edges may be other states than the real ones, or have other shapes.", "The conduction band may be cerium's 4f, which r²SCAN misplaces.", "The remaining notes are on the crystal's structure and ground state.", "Its Ce comes out tetravalent, with no moment, which is doubtful in a compound without N, O, F or Cl: in our tests Ce was trivalent in all 30 such compounds that had a gap and a measured structure, though most of their formulas ask for that. So the real crystal, if it exists, may have moments on Ce, and then a narrower gap or none, whatever the method's usual error."], "on_the_method": {"known_error": "We have no test on bands as narrow as its electrons', whose masses depend strongly on the functional, and whose real carriers often hop as small polarons."}}, "run_times": {"this_property": ["Our DFT code, r²SCAN+rVV10 single point with band energies, 5 runs (11 atoms, 30 k-points): from 12 s (bands at 55 k-points) to 67 s (bands at 320 k-points) on 16 vCPUs, summing to 2.6 min.", "Our DFT code, r²SCAN+rVV10 single point with band energies, 2 runs (11 atoms, 30 k-points): 32 s (bands at 16 k-points) and 41 s (bands at 1 k-point) on 4 vCPUs (Intel Xeon).", "BoltzTraP2, band interpolation and Boltzmann transport (11 atoms, 13 bands, 587 irreducible k-points): 38 s on 4 vCPUs (AMD EPYC).", "Together these used 50 vCPU-minutes."]}}